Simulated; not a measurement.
{"material": "amorphous Ge₃₆As₂₀Se₂₅Te₁₉", "nominal_atomic_percent": {"As": 20.0, "Ge": 36.0, "Se": 25.0, "Te": 19.0}, "how_its_cells_were_made": "A learned potential (a NEP) cooled 6 melts of about 100 atoms (starting temperature 1200 K) at 0.7 K/ps, under 0.3 GPa, and another, PET-MAD, annealed them. VASP, in r²SCAN+rVV10 without spin, then relaxed each glass's atoms and volume at 0 K. The melts were cooled under a load, which was chosen to bring six trial glasses near their measured densities. So fast a quench leaves more disorder than a real glass has, and the composition may really crystallise or unmix.", "cell": "Number 2 of 6. One cell's values scatter about the glass's.", "atoms_in_the_cell": {"As": 20, "Ge": 36, "Se": 25, "Te": 19}, "structure": {"method": "A learned potential's quench, last relaxed in r²SCAN+rVV10 by our DFT code.", "cubic_cell_side_angstrom": 14.216, "positions_angstrom": {"As": [[7.65, 2.97, 0.13], [0.65, 11.54, 1.91], [9.57, 7.26, 4.19], [12.65, 9.87, 13.19], [13.93, 8.04, 2.11], [2.12, 13.61, 8.29], [0.79, 4.63, 8.85], [1.12, 6.69, 0.59], [8.06, 1.98, 12.1], [9.92, 7.43, 11.35], [6.13, 2.26, 6.52], [2.84, 1.55, 9.36], [10.61, 11.07, 12.52], [3.19, 10.23, 7.17], [6.16, 14.1, 7.22], [4.93, 0.64, 10.3], [11.04, 5.67, 2.98], [8.94, 9.23, 12.74], [13.39, 6.07, 3.45], [3.68, 11.66, 5.2]], "Ge": [[2.5, 8.6, 14.05], [8.1, 5.32, 13.87], [0.13, 11.11, 11.55], [12.72, 0.49, 1.18], [5.07, 6.2, 1.07], [5.3, 8.91, 7.45], [11.03, 11.13, 10.06], [0.92, 11.99, 4.44], [12.06, 4.6, 6.77], [5.12, 4.44, 11.98], [3.74, 13.82, 6.45], [9.8, 3.47, 10.74], [4.47, 0.75, 12.81], [8.18, 5.42, 5.28], [12.28, 8.19, 11.46], [12.95, 12.03, 7.29], [6.51, 13.31, 13.08], [7.31, 3.14, 8.46], [11.71, 8.34, 0.91], [3.91, 2.63, 7.34], [6.2, 2.7, 10.63], [1.96, 13.44, 1.07], [6.13, 11.34, 4.91], [2.64, 10.09, 1.81], [2.89, 6.32, 2.3], [4.74, 11.4, 1.47], [11.49, 0.42, 5.01], [5.35, 6.38, 6.97], [11.72, 10.06, 4.76], [0.7, 4.0, 1.15], [9.4, 0.78, 2.34], [7.82, 10.12, 10.71], [10.38, 0.18, 12.9], [12.98, 4.75, 10.18], [10.98, 3.9, 4.67], [13.09, 6.6, 5.84]], "Se": [[11.45, 13.4, 2.78], [2.92, 5.34, 11.83], [7.41, 6.63, 1.55], [13.77, 13.79, 5.64], [8.75, 3.16, 4.69], [9.36, 9.87, 8.91], [4.74, 7.89, 13.67], [3.81, 4.95, 8.09], [11.2, 5.59, 8.79], [2.47, 4.1, 2.95], [5.6, 11.1, 13.5], [6.95, 6.03, 11.91], [14.03, 9.86, 5.14], [13.69, 6.34, 11.85], [10.74, 9.9, 2.64], [10.75, 11.69, 6.11], [7.14, 13.48, 5.07], [12.63, 2.43, 3.95], [12.76, 13.52, 13.42], [4.14, 13.66, 2.07], [2.89, 1.59, 5.38], [0.7, 1.12, 1.99], [7.19, 9.63, 6.26], [6.62, 10.63, 2.7], [10.96, 8.0, 6.05]], "Te": [[5.73, 8.67, 10.01], [5.7, 5.57, 4.55], [12.31, 2.5, 11.21], [11.73, 13.48, 9.3], [10.58, 5.69, 13.26], [3.06, 8.45, 3.83], [5.03, 3.51, 0.26], [2.06, 9.26, 11.64], [13.11, 9.62, 9.39], [3.65, 11.72, 9.31], [14.05, 3.01, 7.09], [9.42, 1.74, 8.64], [7.67, 12.71, 10.76], [7.78, 5.8, 7.94], [10.92, 2.29, 0.57], [8.69, 13.07, 0.5], [0.78, 6.97, 7.55], [2.28, 13.42, 12.71], [1.81, 3.27, 12.89]]}}, "density": {"method": "The volume that VASP's r²SCAN+rVV10 gave after the learned potential's quench.", "known_error": "It was about 4% under the measured density in 32 chalcogenide glasses and films.", "g_per_cm3": 4.92}, "thermal_conductivity": {"method": "Calculated by the harmonic theory of Allen and Feldman, in r²SCAN+rVV10 without spin, by our plane-wave PAW DFT code. That relaxed the cell's atoms again at its volume, to 0.003 eV/Å, and found its force constants by perturbation theory, at 300 eV and Γ. They were interpolated to 4×4×4 wavevectors, with the long-ranged forces of the Born charges. A mode's diffusivity sums its couplings to the others by the heat flux, and we gave that sum's delta function a Gaussian's standard deviation of 0.41 meV, which is four spacings of the lower half of the modes. The modes have Bose–Einstein statistics, and the structure is frozen at every temperature. Anharmonicity, the long free paths of sound waves, any electrons' heat and a film's interfaces are left out.", "known_error": "It usually reads low, and it failed its check on changes. For about 35 chalcogenide glasses and films at room temperature, it gave a median of about 0.75 of the measured value, and 0.6 to 1.15 for eight in ten. Most bulk selenides read about 0.7, as did Ge₂Sb₂Te₅, the best-measured film, while one laboratory's films and two Te-rich glasses mostly read high. It followed the changes among bulk Ge–Ga–Se glasses, but among like tellurides it did worse than assuming none. Other temperatures are unchecked, and many such glasses soften or crystallise below 600 K.", "at_300_k_w_per_m_k": 0.146, "along_x_y_and_z_at_300_k_w_per_m_k": [0.142, 0.163, 0.131], "by_temperature_w_per_m_k": {"100 K": 0.132, "150 K": 0.14, "200 K": 0.143, "250 K": 0.145, "300 K": 0.146, "400 K": 0.146, "500 K": 0.147, "600 K": 0.147}}, "dielectric_response": {"method": "Perturbation theory in r²SCAN+rVV10 by our DFT code, on one shifted k-point, with the ions' part from the harmonic modes at Γ. One soft mode can dominate that part in a cell.", "known_error": "These weren't checked against measurements, and defect levels in a quenched cell's gap can inflate them. In 99 chalcogenide cells the electronic constant was a median 6% above that of a method in VASP, and the static one 9%. In this cell, the program warned that the k-points may be too few for this response.", "electronic_dielectric_constant": 12.1, "static_dielectric_constant": 17.1, "mean_born_charges_e": {"As": -0.14, "Ge": 1.92, "Se": -1.82, "Te": -1.09}}, "run_times": ["r²SCAN+rVV10 relaxation, perturbation theory with a field and Allen–Feldman sums in our DFT code (100 atoms): 1,051 s on 16 vCPUs (AMD EPYC)."]}